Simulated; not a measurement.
{"formula": "SnSiO3", "space_group": "R-3", "property": "Seebeck coefficient against doping and temperature", "of": {"carriers": "holes"}, "method": {"name": "Boltzmann equation at a constant relaxation time, on r²SCAN's bands with spin–orbit coupling and without rVV10", "program": "The DFT code and BoltzTraP2 26.3.1", "known_error": "In our only tests with gaps over 1 eV in r²SCAN, on three oxides and TiCoSb, whose gaps reach 2.2 eV, it fell short of all 14 measured coefficients, typically by a third."}, "notes": ["BoltzTraP2 interpolated the bands from 324 k-points that symmetry leaves distinct, and misses further points near the edges by about 1 meV.", "Each mass is that of one parabolic band with as many holes and the same conductivity or Seebeck coefficient.", "The values without an axis are for grains of all orientations side by side.", "While one sign of carrier conducts, the coefficient depends on how the relaxation time changes with energy, and not on its length. The second set of values has scattering in proportion to the density of states, which in doped crystals missed measurements by more, nearly always falling short, and sometimes had the wrong sign.", "The highest power factor is sought among the dopings of 10¹⁷ to 10²¹ per cm³ that give the coefficient the carriers' own sign, and leave the Fermi level within 0.5 eV of the gap.", "Doping only moves the Fermi level in the static crystal's bands, which is crude at 10²¹ per cm³. Phonon drag and polarons are left out, and whether the crystal can be so doped or so heated isn't calculated.", "The remaining notes are on the crystal's structure and ground state.", "The gap in r²SCAN+rVV10 is typically 20 to 30% too narrow, by our tests."], "caution": "Some of these results are doubtful; see the notes after them.", "structure": {"cell": {"a": 4.69, "c": 20.961}, "sites": [["Sn", "6c", 0, 0, 0.1043], ["Si", "6c", 0, 0, 0.3333], ["O", "18f", 0.0003, 0.3714, 0.0466]], "relaxed_in": "r²SCAN+rVV10", "starting_structure": "a calculated one from the Open Quantum Materials Database"}, "values": {"net_doping_per_cm3": [1e+18, 1e+19, 1e+20, 1e+21], "seebeck_coefficient_microvolt_per_K": {"300 K": [388, 199, 62, null], "600 K": [480, 285, 116, null], "900 K": [535, 338, 158, null]}, "seebeck_coefficient_with_scattering_by_density_of_states_microvolt_per_K": {"300 K": [337, 155, 36, null], "600 K": [427, 234, 74, null], "900 K": [479, 283, 107, null]}, "seebeck_coefficient_by_axis_microvolt_per_K": {"a": {"300 K": [388, 199, 63, null], "600 K": [480, 285, 116, null], "900 K": [536, 340, 159, null]}, "c": {"300 K": [388, 198, 61, null], "600 K": [478, 284, 114, null], "900 K": [533, 337, 156, null]}}, "conductivity_over_relaxation_time_1e18_per_ohm_m_s": {"300 K": [0.062, 0.62, 5.7, null], "600 K": [0.059, 0.59, 5.5, null], "900 K": [0.056, 0.56, 5.3, null]}, "conductivity_over_relaxation_time_by_axis_1e18_per_ohm_m_s": {"a": {"300 K": [0.057, 0.56, 5.2, null], "600 K": [0.054, 0.54, 5.1, null], "900 K": [0.052, 0.52, 4.9, null]}, "c": {"300 K": [0.073, 0.73, 6.6, null], "600 K": [0.069, 0.69, 6.4, null], "900 K": [0.066, 0.65, 6.1, null]}}, "fermi_level_below_the_valence_band_top_eV": {"300 K": [-0.05, 0.02, 0.17, null], "600 K": [-0.16, -0.03, 0.15, null], "900 K": [-0.29, -0.1, 0.12, null]}, "conductivity_mass_in_electron_masses": {"300 K": [0.45, 0.46, 0.49, null], "600 K": [0.47, 0.48, 0.51, null], "900 K": [0.5, 0.5, 0.53, null]}, "seebeck_mass_in_electron_masses": {"300 K": [0.44, 0.44, 0.46, null], "600 K": [0.45, 0.45, 0.46, null], "900 K": [0.46, 0.46, 0.47, null]}, "highest_power_factor_over_relaxation_time_1e10_W_per_m_K2_s": {"300 K": 2.7, "600 K": 7.5, "900 K": 13}, "doping_at_that_power_factor_per_cm3": {"300 K": 3e+19, "600 K": 7e+19, "900 K": 1e+20}, "seebeck_coefficient_at_that_power_factor_microvolt_per_K": {"300 K": 131, "600 K": 134, "900 K": 135}, "gap_of_these_bands_eV": 1.86}, "ground_state": {"method": "r²SCAN+rVV10", "program": "dft", "energy_above_hull_meV_per_atom": 50, "magnetic_order": "none"}, "notes_on_the_results": {"notes": ["The bands have a gap of 1.86 eV, against a gap of 1.87 eV without spin–orbit coupling.", "Within 0.3 eV of their top, the valence bands have maxima at Γ (one valley).", "A null Seebeck coefficient at one doping is where the Fermi level would lie over 0.5 eV beyond the gap, which wasn't calculated.", "The remaining notes are on the crystal's structure and ground state.", "Another structure of this formula, one from the Materials Project in space group P2/c, lies 12 meV per atom below the crystal."]}, "run_times": {"this_property": ["r²SCAN single point, 2 runs (10 atoms): 7 s (81 k-points) and 10 s (320 k-points) on 4 vCPUs (AMD EPYC).", "r²SCAN single point with band energies, 3 runs (10 atoms, 81 k-points): from 8 s (bands at 41 k-points) to 11 s (bands at 38 k-points) on 4 vCPUs (AMD EPYC), summing to 29 s.", "r²SCAN+SOC single point with band energies, 3 runs (10 atoms, 81 k-points): from 9 s (bands at 56 k-points) to 27 s (bands at 163 k-points) on 16 vCPUs, summing to 50 s.", "BoltzTraP2, band interpolation and Boltzmann transport (10 atoms, 3 bands, 324 irreducible k-points): 5 s on 4 vCPUs (Intel Xeon).", "BoltzTraP2, band interpolation and search for valleys (10 atoms, 3 bands, 324 irreducible k-points): 3 s on 4 vCPUs (Intel Xeon).", "Together these used 17 vCPU-minutes."]}}